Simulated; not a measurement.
{"formula": "IrGe2", "space_group": "C2/m", "property": "relaxed structure and formation energy", "method": {"name": "r²SCAN", "program": "our DFT code", "known_error": "On alloys and other crystals with few anions or none in our tests, it missed measured formation enthalpies by 0.05 eV per atom and volumes by 1.5% on average. Its competing phases and elements may have used one too. Put on one zero, their energies agreed within 0.13 meV per atom in nine of ten, but about one magnetic run in fifty ended in another state."}, "notes": ["A learned potential took the relaxation's first steps, and DFT finished it. No distortion of lower symmetry was looked for, except any that an order of spins or orbitals brings, so the crystal may be unstable against one.", "The values with spin–orbit coupling rest on a further run, with no atom moved. All the others leave it out. In our tests on six compounds, our DFT code and VASP differed by 0.01 eV per atom on average in the coupling's effect on the formation energy.", "The hull is built from a list of measured and predicted phases of these elements, in the same method. Most of those were relaxed by a learned potential and then loosely by DFT, which in a few left the potential's cell as it was.", "In our tests the cohesive energies of 22 transition metals missed by 0.4 eV per atom on average, and a compound carries its elements' errors in proportion.", "The states at the Fermi level are averaged over about 0.1 eV.", "A label such as Ge1 counts that element's sites, in the structure's order.", "The formation energy is relative to fcc Ir and diamond Ge."], "values": {"formation_energy_eV_per_atom": -0.227, "energy_above_hull_meV_per_atom": 39, "cohesive_energy_eV_per_atom": 5.19, "band_gap_eV": 0.0, "states_at_fermi_level_per_eV_per_atom": 0.32, "unenhanced_sommerfeld_coefficient_mJ_per_K2_per_mol_of_atoms": 0.75, "density_g_per_cm3": 11.38, "volume_Å3_per_atom": 16.42, "magnetic_order": "none", "formation_energy_with_spin_orbit_eV_per_atom": -0.213, "band_gap_with_spin_orbit_eV": 0.0, "states_at_fermi_level_with_spin_orbit_per_eV_per_atom": 0.33, "dimensions_of_bonding": 3, "is_polar": false, "nearest_neighbours_Å": {"Ge–Ge": 2.41, "Ir–Ge": 2.49}, "neighbours": {"Ir": "8 Ge at 2.49 to 2.77 Å and 1 Ir at 2.84 Å", "Ge1": "3 Ge (1 at 2.41 and 2 at 2.72 Å) and 3 Ir (2 at 2.49 and 1 at 2.57 Å)", "Ge2": "5 Ir (1 at 2.57, 2 at 2.60 and 2 at 2.77 Å) and 3 Ge (1 at 2.83 and 2 at 2.93 Å)"}, "lowest_mixture_of_other_formulas": [{"formula": "Ir4Ge5", "space_group": "P-4c2", "share_of_atoms": 0.75, "formation_energy_eV_per_atom": -0.355, "structure_is_from": "the Materials Project"}, {"formula": "Ge", "share_of_atoms": 0.25}], "energy_above_that_mixture_meV_per_atom": 39}, "structure": {"cell": {"a": 8.584, "b": 3.571, "c": 7.456, "beta": 120.45}, "sites": [["Ir", "4i", 0.1552, 0, 0.2022], ["Ge", "4i", 0.1569, 0, 0.5479], ["Ge", "4i", 0.4062, 0, 0.1104]], "relaxed_in": "r²SCAN", "before_relaxation": {"source": "a calculated one from the Alexandria database", "space_group": "C2/m", "cell": {"a": 8.677, "b": 3.61, "c": 7.508, "beta": 120.37}, "sites": [["Ir", "4i", 0.1541, 0, 0.2017], ["Ge", "4i", 0.1576, 0, 0.5501], ["Ge", "4i", 0.4066, 0, 0.1128]]}}, "notes_on_the_results": {"notes": ["Another structure of this formula, one built by analogy in space group Cmce, lies 3 meV per atom above the crystal, which counts as a tie, and has nearly the same volume.", "No lower state came from starting with parallel spins."]}, "run_times": {"relaxation_and_ground_state": ["The learned potential PET-MAD, first guess at the structure, which DFT may not use (6 atoms): 11 s on 4 vCPUs (AMD EPYC).", "Our DFT code, r²SCAN single point, 5 runs (6 atoms): from 12 s (100 k-points, spin-polarised) to 19 s (882 k-points) on 4 vCPUs, summing to 70 s.", "Our DFT code, r²SCAN relaxation (6 atoms, 450 k-points, 6 steps): 9 s on 16 vCPUs (AMD EPYC).", "Our DFT code, r²SCAN single point with band energies (6 atoms, 480 k-points, bands at 614 k-points): 11 s on 16 vCPUs (AMD EPYC).", "Our DFT code, r²SCAN single point with density of states (6 atoms, 240 k-points, 1,920-point k-mesh for the density of states): 6 s on 16 vCPUs (AMD EPYC).", "Our DFT code, r²SCAN+SOC single point with density of states (6 atoms, 240 k-points, 1,920-point k-mesh for the density of states): 29 s on 16 vCPUs (AMD EPYC).", "Together these used 20 vCPU-minutes."]}}